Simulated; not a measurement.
{"formula": "MgGeF6", "space_group": "Fm-3m", "property": "Seebeck coefficient against doping and temperature", "of": {"carriers": "holes"}, "method": {"name": "Boltzmann equation at a constant relaxation time, on r²SCAN's bands with spin–orbit coupling", "program": "The DFT code and BoltzTraP2 26.3.1", "known_error": "In our only tests with gaps over 1 eV in r²SCAN, on three oxides and TiCoSb, whose gaps reach 2.2 eV, it fell short of all 14 measured coefficients, typically by a third."}, "notes": ["BoltzTraP2 interpolated the bands from 61 k-points that symmetry leaves distinct, and misses further points near the edges by about 1 meV.", "Each mass is that of one parabolic band with as many holes and the same conductivity or Seebeck coefficient.", "While one sign of carrier conducts, the coefficient depends on how the relaxation time changes with energy, and not on its length. The second set of values has scattering in proportion to the density of states, which in doped crystals missed measurements by more, nearly always falling short, and sometimes had the wrong sign.", "Doping only moves the Fermi level in the static crystal's bands, which is crude at 10²¹ per cm³. Phonon drag and polarons are left out, and whether the crystal can be so doped or so heated isn't calculated.", "The remaining notes are on the crystal's structure and ground state.", "The gap of a halide in r²SCAN is typically 25 to 35% too narrow, by our tests."], "caution": "Some of these results are doubtful; see the notes after them.", "structure": {"cell": {"a": 7.533}, "sites": [["Mg", "4a", 0, 0, 0], ["Ge", "4b", 0.5, 0.5, 0.5], ["F", "24e", 0.262, 0, 0]], "relaxed_in": "r²SCAN", "starting_structure": "a calculated one from the Open Quantum Materials Database"}, "values": {"net_doping_per_cm3": [1e+18, 1e+19, 1e+20, 1e+21], "seebeck_coefficient_microvolt_per_K": {"300 K": [814, 616, 418, 221], "600 K": [868, 669, 471, 272], "900 K": [894, 696, 498, 298]}, "seebeck_coefficient_with_scattering_by_density_of_states_microvolt_per_K": {"300 K": [791, 593, 396, 206], "600 K": [855, 656, 458, 260], "900 K": [884, 686, 488, 289]}, "conductivity_over_relaxation_time_1e18_per_ohm_m_s": {"300 K": [0.0075, 0.075, 0.75, 7.4], "600 K": [0.0069, 0.069, 0.68, 6.8], "900 K": [0.006, 0.06, 0.6, 5.9]}, "fermi_level_below_the_valence_band_top_eV": {"300 K": [-0.18, -0.12, -0.06, 0.0], "600 K": [-0.41, -0.29, -0.17, -0.05], "900 K": [-0.66, -0.48, -0.3, -0.12]}, "conductivity_mass_in_electron_masses": {"300 K": [3.8, 3.8, 3.8, 3.8], "600 K": [4.1, 4.1, 4.1, 4.2], "900 K": [4.7, 4.7, 4.7, 4.8]}, "seebeck_mass_in_electron_masses": {"300 K": [12, 12, 12, 11], "600 K": [9.1, 9.1, 9.0, 8.7], "900 K": [7.4, 7.4, 7.4, 7.2]}, "highest_power_factor_over_relaxation_time_1e10_W_per_m_K2_s": {"300 K": 36, "600 K": 50, "900 K": 53}, "doping_at_that_power_factor_per_cm3": {"300 K": 1e+21, "600 K": 1e+21, "900 K": 1e+21}, "seebeck_coefficient_at_that_power_factor_microvolt_per_K": {"300 K": 221, "600 K": 272, "900 K": 298}, "gap_of_these_bands_eV": 6.86}, "ground_state": {"method": "r²SCAN", "program": "dft", "energy_above_hull_meV_per_atom": 14, "magnetic_order": "none"}, "notes_on_the_results": {"notes": ["The bands have a gap of 6.86 eV, against a gap of 6.87 eV without spin–orbit coupling.", "Within 0.3 eV of their top, the valence bands have maxima at Γ (one valley, shared by 2 bands) and at Γ (one valley, 0.03 eV lower).", "The highest power factor is sought among the dopings of 10¹⁷ to 10²¹ per cm³ that give the coefficient the carriers' own sign, and leave the Fermi level within 0.5 eV of the gap. At 300, 600 and 900 K it is still rising at one of those limits.", "The remaining notes are on the crystal's structure and ground state.", "The crystal lies 14 meV per atom above another structure of this formula, one built by analogy with a form of MgSnF₆, in space group R-3."]}, "run_times": {"this_property": ["r²SCAN+SOC single point with band energies, 2 runs (8 atoms, 5×5×5 k-mesh): 7 s (bands at 7 k-points) and 10 s (bands at 20 k-points) on 4 vCPUs (Intel Xeon).", "r²SCAN+SOC single point with band energies (8 atoms, 5×5×5 k-mesh, bands at 62 k-points): 4 s on 16 vCPUs (AMD EPYC).", "BoltzTraP2, band interpolation and Boltzmann transport (8 atoms, 10 bands, 61 irreducible k-points): 9 s on 4 vCPUs (AMD EPYC).", "BoltzTraP2, band interpolation and search for valleys (8 atoms, 10 bands, 61 irreducible k-points): 3 s on 4 vCPUs (AMD EPYC).", "Together these used 3.0 vCPU-minutes."]}}